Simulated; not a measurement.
{"formula": "Rb3I2Cl", "space_group": "P-3m1", "property": "refractive index and optical absorption", "method": {"name": "r²SCAN with spin–orbit coupling, by independent particles, with the shift that would give HSE06's gap without the coupling, and without excitons, local fields or phonons", "program": "dft", "known_error": "In our tests it missed 15 measured gaps of compounds of Tl, Pb or Bi by 0.4 eV on average, mostly too low, and eight refractive indices were 4% too high."}, "notes": ["Each transition is smeared by 0.1 eV, which limits how well an onset is placed.", "The onsets rest on HSE06's gap, which is too narrow in such halides, and leave out excitons, which lower a real edge and so take back part of that error. In our tests on five, that gap lay from 1.5 eV under the measured edge of absorption to 0.3 above it.", "The remaining notes are on the crystal's structure and ground state.", "The gap of a halide in r²SCAN+rVV10 is typically 25 to 35% too narrow, by our tests.", "With spin–orbit coupling a gap in r²SCAN+rVV10 is usually too narrow, so it needn't be nearer the real one than the gap without."], "values": {"refractive_index_at_long_wavelengths": 1.66, "electronic_permittivity": 2.77, "refractive_index_at_589_nm": 1.7, "refractive_index_at_589_nm_by_polarisation": {"across c": 1.69, "along c": 1.7}, "birefringence_at_long_wavelengths": 0.007, "birefringence_at_589_nm": 0.008, "abbe_number": 30, "onset_of_direct_absorption_at_1_per_μm_eV": 4.72, "onset_above_band_gap_eV": 0.13, "onset_of_direct_absorption_at_10_per_μm_eV": 5.75, "direct_absorption_at_589_nm_per_μm": 0, "efficiency_of_an_ideal_solar_cell_0.5_μm_thick_by_direct_absorption_percent": 0.0}, "structure": {"cell": {"a": 4.974, "c": 12.221}, "sites": [["Rb", "1a", 0, 0, 0], ["Rb", "2d", "1/3", "2/3", 0.3603], ["I", "2d", "1/3", "2/3", 0.8196], ["Cl", "1b", 0, 0, 0.5]], "relaxed_in": "r²SCAN+rVV10", "starting_structure": "a calculated one from the Open Quantum Materials Database"}, "ground_state": {"method": "r²SCAN+rVV10", "program": "dft", "energy_above_hull_meV_per_atom": 13, "magnetic_order": "none"}, "notes_on_the_results": {"notes": ["Every transition is moved up by 0.43 eV, which without the coupling would make the least direct gap 4.90 eV, as in HSE06. The coupling narrows r²SCAN's least direct gap by 0.31 eV, to 4.16 eV, which the shift makes 4.59 eV. It narrows r²SCAN's band gap by 0.31 eV, and the same change turns the 4.90 eV in HSE06 into 4.59 eV.", "Some polarisation reaches 1 per μm at 4.67 eV, and at 4.81 eV all of them do, a spread of 0.14 eV. By axis, it is first reached at 4.67 eV across c and 4.81 eV along c.", "Up to 12 eV, the mean ε₂, smoothed by 0.1 eV, has peaks of 3.6 at 7.1 eV and 3.8 at 8.8 eV.", "Without the coupling, by the same functional and shift, absorption would reach 1 per μm at 4.95 eV, which is 0.05 eV above its band gap of 4.90 eV; the spread between polarisations would be 0.25 eV; the index at 589 nm would be 1.69; the Abbe number would be 30.5; a film's efficiency would be 0.0%."]}, "run_times": {"this_property": ["r²SCAN single point, 2 runs (6 atoms): 4 s (50 k-points) and 17 s (144 k-points) on 4 vCPUs.", "r²SCAN single point with band energies, 2 runs (6 atoms, 50 k-points): 8 s (bands at 3 k-points) and 15 s (bands at 51 k-points) on 4 vCPUs (Intel Xeon).", "HSE06 single point with band energies (6 atoms, 36 k-points, bands at 3 k-points): 9 s on 16 vCPUs (AMD EPYC).", "r²SCAN+SOC single point with band energies (6 atoms, 50 k-points, with a search for the band edges over many further k-points): 5 s on 16 vCPUs (AMD EPYC).", "r²SCAN+SOC single point with independent-particle optics (6 atoms, 72 k-points, 4,608-point k-mesh for the optics, 156 bands): 6.3 min on 16 vCPUs (Intel Xeon).", "r²SCAN single point with independent-particle optics (6 atoms, 72 k-points, 4,608-point k-mesh for the optics, 78 bands): 22 s on 16 vCPUs (AMD EPYC).", "r²SCAN single point with independent-particle optics (6 atoms, 72 k-points, 78 bands, k·p interpolation between the k-points): 13 s on 4 vCPUs (AMD EPYC).", "Together these used 1.9 vCPU-hours."]}}